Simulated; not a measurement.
{"formula": "NbNi12Ge3", "space_group": "P4/mmm", "property": "plasma frequency and Fermi velocity", "method": {"name": "r²SCAN", "program": "The DFT code and BoltzTraP2 26.3.1", "known_error": "In our tests on 28 metals, its plasma frequencies missed the measured ones by 13% in the median and were mostly too high, most of all in the magnets Fe and FeSn, at 1.7 and 2.6 times the measured."}, "notes": ["BoltzTraP2 interpolated the bands from 128 irreducible k-points. The sums over the Fermi surface are at 300 K, without spin–orbit coupling. The plasma frequency is Drude's, unscreened. All electrons are taken to have one mean free path λ, which isn't calculated. Correlations that make electrons heavier are left out."], "values": {"plasma_frequency_eV": 2.06, "rms_fermi_velocity_1e5_m_per_s": 2.89, "resistivity_times_mean_free_path_1e-16_ohm_m2": 34.0, "lowest_plasma_frequency_eV": 1.0, "highest_plasma_frequency_eV": 2.42, "resistivity_times_mean_free_path_along_best_axis_1e-16_ohm_m2": 24.5, "resistivity_times_mean_free_path_along_worst_axis_1e-16_ohm_m2": 146}, "structure": {"cell": {"a": 3.568, "c": 14.183}, "sites": [["Nb", "1a", 0, 0, 0], ["Ni", "1c", 0.5, 0.5, 0], ["Ni", "1d", 0.5, 0.5, 0.5], ["Ni", "2h", 0.5, 0.5, 0.2526], ["Ni", "4i", 0, 0.5, 0.1286], ["Ni", "4i", 0, 0.5, 0.3764], ["Ge", "1b", 0, 0, 0.5], ["Ge", "2g", 0, 0, 0.2558]], "relaxed_in": "r²SCAN", "starting_structure": "a calculated one from the Alexandria database"}, "ground_state": {"method": "r²SCAN", "program": "dft", "energy_above_hull_meV_per_atom": 5, "magnetic_order": "none"}, "notes_on_the_results": {"notes": ["The plasma frequency is 2.42 eV in the ab plane and 1.00 along c, with a root mean square of 2.06. On their own k-mesh, these sums have 0.22 states per eV and atom at the Fermi level.", "The resistivity times λ is 24.5 × 10⁻¹⁶ Ω m² in the ab plane and 146 along c, with a harmonic mean of 34.0."]}, "run_times": {"this_property": ["r²SCAN single point with band energies, 3 runs (16 atoms, 256 k-points): from 8 s (bands at 56 k-points) to 48 s (bands at 320 k-points) on 16 vCPUs, summing to 72 s.", "BoltzTraP2, band interpolation and Boltzmann transport, 2 runs (16 atoms, 11 bands): 4 s (128 irreducible k-points) and 5 s (56 irreducible k-points) on 4 vCPUs (AMD EPYC).", "Together these used 20 vCPU-minutes."]}}